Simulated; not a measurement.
{"formula": "LaPd2Zn3", "space_group": "P6/mmm", "property": "electric field gradients and quadrupole couplings", "method": {"name": "r²SCAN", "program": "dft", "known_error": "In our tests on 74 crystals, 83 quadrupole couplings of various elements lay typically 10% from the measured ones, and within 25% four times in five, though small ones can be far off."}, "notes": ["The gradients are for atoms at rest. Vzz is the tensor's principal value of largest size. A coupling is the size of eQVzz/h, for the isotope's tabulated quadrupole moment Q (Stone, IAEA, INDC(NDS)-0833, 2021)."], "caution": "Some of these results are doubtful; see the notes after them.", "values": {"sites": {"La": {"Vzz_1e21_V_per_m2": 16.7, "asymmetry": 0.0, "Vzz_axis": "along c", "isotope": "139La", "quadrupole_coupling_size_MHz": 83.0, "highest_NQR_line_MHz": 17.8}, "Pd": {"Vzz_1e21_V_per_m2": null}, "Zn": {"Vzz_1e21_V_per_m2": 5.59, "asymmetry": 0.78, "isotope": "67Zn", "quadrupole_coupling_size_MHz": 16.5, "highest_NQR_line_MHz": 4.52}}}, "structure": {"cell": {"a": 5.412, "c": 4.276}, "sites": [["La", "1a", 0, 0, 0], ["Pd", "2c", "1/3", "2/3", 0], ["Zn", "3g", 0.5, 0, 0.5]], "relaxed_in": "r²SCAN", "starting_structure": "a calculated one from the Open Quantum Materials Database"}, "ground_state": {"method": "r²SCAN", "program": "dft", "energy_above_hull_meV_per_atom": 0, "magnetic_order": "none"}, "notes_on_the_results": {"notes": ["In 10²¹ V/m², Vzz comes out as −0.02 (asymmetry 0.00) at Pd. That isn't given as a value, since it changes much with the k-points.", "At Zn, a coarser mesh of k-points may change the gradient by up to a quarter, or by 0.04 × 10²¹ V/m² where it is small."]}, "run_times": {"this_property": ["r²SCAN single point with electric field gradients, 2 runs (6 atoms): 24 s (2,160 k-points) and 32 s (4,275 k-points) on 4 vCPUs (AMD EPYC)."]}}